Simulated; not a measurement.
{"material": "amorphous B₀.₆Nb₀.₄O₁.₉ on 4H-SiC", "family": "amorphous insulators on GaN and silicon carbide", "design": {"channel": "4H-SiC", "host": "B", "guest": "Nb", "share": 0.4, "nitrogen": 0}, "what": "one periodic stack of amorphous B₀.₆Nb₀.₄O₁.₉ and 4H-SiC(0001), with two interfaces", "formula": "Nb15B23C120H24O84Si120", "method": "Quenched from the melt with the learned potential PET-MAD, and partly relaxed in r²SCAN with the channel's inner planes held. The barriers use this stack's line-up, HSE06 edges for the channel, and dielectric-dependent PBE0 edges for the vibrating glass. The channel is two mirrored halves, whose backs are capped with hydrogen and face each other across a gap.", "check_against_measurements": {"summary": "Barriers for holes were compared with 18 photoemission values from three groups, mostly of simple oxides on GaN. A change of insulator within one group's values was 0.63 eV off, against 1.03 eV for predicting no change, but among the metal oxides alone it was hardly better than predicting no change. Barriers for electrons failed the same check (1.6 eV off, no better than no change), and oxynitrides, the interface's own dipole and the other properties are unchecked.", "properties": {"barrier for holes": {"bar": "missed, with an error in a change of 0.63 eV, where 0.5 was allowed and predicting no change gives 1.03", "least_change_taken_as_resolved": "0.65 eV"}}, "failed": {"barrier for electrons": "an error in a change of 1.63 eV, against a bar of 0.50 and 1.60 for predicting no change"}}, "known_limit": "Against 12 measured cases on GaN and SiC, ten of this method's conduction edges were within about 0.8 eV, as often high as low. MgO's was about 3 eV too low, and that of an oxide of Al and Ti 1.5 eV too high. So a change in the barrier for electrons between insulators was no better than predicting none.", "caveats": ["By our own rule, a cell is partly crystallised if its cations' strongest Bragg peak is over half a perfect crystal's. Glassy ones have 0.15 to 0.4 of it, and some lie between.", "The hybrid's gaps of these glasses can miss those of real films by about 2 eV either way. Silica's is 9.9 eV against a measured 8.9 (Afanas'ev and Stesmans, 2000), and MgO's barriers on GaN are 2.3 eV for holes and 0.1 for electrons, against a measured 1.2 and 2.8 (Supardan and colleagues, 2019)."], "quench_ps": 13.8, "partly_crystallised": false, "strongest_bragg_peak_of_the_cations": 0.193, "barriers_ev": {"electrons": 0.741, "holes": 2.373}, "r2scan_gap_at_one_k_point_ev": 0.498, "largest_force_left_ev_angstrom": 0.293, "structure_from_learned_potential": {"lattice_angstrom": [[9.228, 5.328, 0.0], [-9.228, 5.328, 0.0], [0.0, 0.0, 49.276]], "sites_fractional": [["Si", 0.9994, 0.5086, 0.5556], ["Si", 0.1724, 0.8368, 0.554], ["Si", 0.9966, 0.0004, 0.5568], ["Si", 0.1719, 0.3388, 0.557], ["Si", 0.33, 0.6693, 0.5555], ["Si", 0.3376, 0.1717, 0.5578], ["Si", 0.504, 0.5009, 0.5569], ["Si", 0.6732, 0.8377, 0.5559], ["Si", 0.505, 0.0031, 0.5573], ["Si", 0.6656, 0.335, 0.5558], ["Si", 0.837, 0.6668, 0.556], ["Si", 0.8394, 0.1769, 0.5571], ["C", 0.1666, 0.6686, 0.5415], ["C", 0.3393, 0.0053, 0.5436], ["C", 0.1665, 0.1676, 0.5449], ["C", 0.3374, 0.5047, 0.5442], ["C", 0.5026, 0.8348, 0.5443], ["C", 0.5006, 0.3353, 0.5427], ["C", 0.6707, 0.6693, 0.544], ["C", 0.8356, 0.0072, 0.5432], ["C", 0.6696, 0.1693, 0.5441], ["C", 0.8317, 0.5003, 0.5424], ["C", 0.0028, 0.8366, 0.5437], ["C", 0.0051, 0.3415, 0.5443], ["Si", 0.1663, 0.6665, 0.5042], ["Si", 0.3351, 0.0017, 0.5053], ["Si", 0.1666, 0.1666, 0.5059], ["Si", 0.3341, 0.5007, 0.5055], ["Si", 0.5005, 0.8338, 0.5055], ["Si", 0.4999, 0.3335, 0.5051], ["Si", 0.6672, 0.6666, 0.5054], ["Si", 0.8338, 0.0017, 0.5052], ["Si", 0.6669, 0.1668, 0.5055], ["Si", 0.8326, 0.4998, 0.5047], ["Si", 0.0003, 0.834, 0.5052], ["Si", 0.0009, 0.3348, 0.5055], ["C", 0.1667, 0.5, 0.4924], ["C", 0.3333, 0.8333, 0.4924], ["C", 0.1667, 1.0, 0.4924], ["C", 0.3333, 0.3333, 0.4924], ["C", 0.5, 0.6667, 0.4924], ["C", 0.5, 0.1667, 0.4924], ["C", 0.6667, 0.5, 0.4924], ["C", 0.8333, 0.8333, 0.4924], ["C", 0.6667, 1.0, 0.4924], ["C", 0.8333, 0.3333, 0.4924], ["C", 0.0, 0.6667, 0.4924], ["C", 0.0, 0.1667, 0.4924], ["Si", 0.1667, 0.5, 0.4539], ["Si", 0.3333, 0.8333, 0.4539], ["Si", 0.1667, 1.0, 0.4539], ["Si", 0.3333, 0.3333, 0.4539], ["Si", 0.5, 0.6667, 0.4539], ["Si", 0.5, 0.1667, 0.4539], ["Si", 0.6667, 0.5, 0.4539], ["Si", 0.8333, 0.8333, 0.4539], ["Si", 0.6667, 1.0, 0.4539], ["Si", 0.8333, 0.3333, 0.4539], ["Si", 0.0, 0.6667, 0.4539], ["Si", 0.0, 0.1667, 0.4539], ["C", 0.1667, 0.6667, 0.4411], ["C", 0.3333, 0.0, 0.4411], ["C", 0.1667, 0.1667, 0.4411], ["C", 0.3333, 0.5, 0.4411], ["C", 0.5, 0.8333, 0.4411], ["C", 0.5, 0.3333, 0.4411], ["C", 0.6667, 0.6667, 0.4411], ["C", 0.8333, 0.0, 0.4411], ["C", 0.6667, 0.1667, 0.4411], ["C", 0.8333, 0.5, 0.4411], ["C", 0.0, 0.8333, 0.4411], ["C", 0.0, 0.3333, 0.4411], ["Si", 0.1667, 0.6667, 0.4028], ["Si", 0.3333, 0.0, 0.4028], ["Si", 0.1667, 0.1667, 0.4028], ["Si", 0.3333, 0.5, 0.4028], ["Si", 0.5, 0.8333, 0.4028], ["Si", 0.5, 0.3333, 0.4028], ["Si", 0.6667, 0.6667, 0.4028], ["Si", 0.8333, 0.0, 0.4028], ["Si", 0.6667, 0.1667, 0.4028], ["Si", 0.8333, 0.5, 0.4028], ["Si", 0.0, 0.8333, 0.4028], ["Si", 0.0, 0.3333, 0.4028], ["C", 1.0, 0.5, 0.3902], ["C", 0.1667, 0.8333, 0.3902], ["C", 0.0, 0.0, 0.3902], ["C", 0.1667, 0.3333, 0.3902], ["C", 0.3333, 0.6667, 0.3902], ["C", 0.3333, 0.1667, 0.3902], ["C", 0.5, 0.5, 0.3902], ["C", 0.6667, 0.8333, 0.3902], ["C", 0.5, 1.0, 0.3902], ["C", 0.6667, 0.3333, 0.3902], ["C", 0.8333, 0.6667, 0.3902], ["C", 0.8333, 0.1667, 0.3902], ["Si", 1.0, 0.5, 0.3517], ["Si", 0.1667, 0.8333, 0.3517], ["Si", 0.0, 0.0, 0.3517], ["Si", 0.1667, 0.3333, 0.3517], ["Si", 0.3333, 0.6667, 0.3517], ["Si", 0.3333, 0.1667, 0.3517], ["Si", 0.5, 0.5, 0.3517], ["Si", 0.6667, 0.8333, 0.3517], ["Si", 0.5, 1.0, 0.3517], ["Si", 0.6667, 0.3333, 0.3517], ["Si", 0.8333, 0.6667, 0.3517], ["Si", 0.8333, 0.1667, 0.3517], ["C", 0.1667, 0.6667, 0.3389], ["C", 0.3333, 0.0, 0.3389], ["C", 0.1667, 0.1667, 0.3389], ["C", 0.3333, 0.5, 0.3389], ["C", 0.5, 0.8333, 0.3389], ["C", 0.5, 0.3333, 0.3389], ["C", 0.6667, 0.6667, 0.3389], ["C", 0.8333, 0.0, 0.3389], ["C", 0.6667, 0.1667, 0.3389], ["C", 0.8333, 0.5, 0.3389], ["C", 0.0, 0.8333, 0.3389], ["C", 0.0, 0.3333, 0.3389], ["H", 0.1667, 0.6667, 0.3172], ["H", 0.3333, 0.0, 0.3172], ["H", 0.1667, 0.1667, 0.3172], ["H", 0.3333, 0.5, 0.3172], ["H", 0.5, 0.8333, 0.3172], ["H", 0.5, 0.3333, 0.3172], ["H", 0.6667, 0.6667, 0.3172], ["H", 0.8333, 0.0, 0.3172], ["H", 0.6667, 0.1667, 0.3172], ["H", 0.8333, 0.5, 0.3172], ["H", 0.0, 0.8333, 0.3172], ["H", 0.0, 0.3333, 0.3172], ["Si", 0.0016, 0.5076, 0.0007], ["Si", 0.1683, 0.8366, 0.0016], ["Si", 0.9972, 0.9949, 0.9996], ["Si", 0.1534, 0.3285, 0.9984], ["Si", 0.3332, 0.6674, 0.999], ["Si", 0.3331, 0.1673, 0.0009], ["Si", 0.4951, 0.5016, 0.9998], ["Si", 0.6647, 0.8359, 0.0033], ["Si", 0.4942, 0.0005, 0.9996], ["Si", 0.6666, 0.3329, 0.0016], ["Si", 0.8257, 0.662, 0.0005], ["Si", 0.8325, 0.1694, 0.0017], ["C", 0.1695, 0.6698, 0.013], ["C", 0.332, 0.0022, 0.014], ["C", 0.163, 0.1664, 0.0115], ["C", 0.3252, 0.496, 0.0113], ["C", 0.496, 0.8345, 0.013], ["C", 0.4993, 0.3366, 0.0125], ["C", 0.6624, 0.6663, 0.0136], ["C", 0.8341, 0.0018, 0.0131], ["C", 0.6631, 0.164, 0.013], ["C", 0.8327, 0.5006, 0.0134], ["C", 0.9961, 0.8291, 0.0127], ["C", 0.9973, 0.3377, 0.0133], ["Si", 0.1677, 0.6671, 0.0512], ["Si", 0.3334, 0.0004, 0.0516], ["Si", 0.1659, 0.1669, 0.0506], ["Si", 0.3313, 0.4989, 0.0504], ["Si", 0.4985, 0.8335, 0.0513], ["Si", 0.4998, 0.3342, 0.0511], ["Si", 0.6659, 0.6661, 0.0515], ["Si", 0.834, 0.0005, 0.0514], ["Si", 0.6657, 0.1657, 0.0513], ["Si", 0.8336, 0.5003, 0.0515], ["Si", 0.9992, 0.8326, 0.0511], ["Si", 0.0002, 0.3347, 0.0513], ["C", 0.1667, 0.5, 0.0638], ["C", 0.3333, 0.8333, 0.0638], ["C", 0.1667, 1.0, 0.0638], ["C", 0.3333, 0.3333, 0.0638], ["C", 0.5, 0.6667, 0.0638], ["C", 0.5, 0.1667, 0.0638], ["C", 0.6667, 0.5, 0.0638], ["C", 0.8333, 0.8333, 0.0638], ["C", 0.6667, 1.0, 0.0638], ["C", 0.8333, 0.3333, 0.0638], ["C", 0.0, 0.6667, 0.0638], ["C", 0.0, 0.1667, 0.0638], ["Si", 0.1667, 0.5, 0.1022], ["Si", 0.3333, 0.8333, 0.1022], ["Si", 0.1667, 1.0, 0.1022], ["Si", 0.3333, 0.3333, 0.1022], ["Si", 0.5, 0.6667, 0.1022], ["Si", 0.5, 0.1667, 0.1022], ["Si", 0.6667, 0.5, 0.1022], ["Si", 0.8333, 0.8333, 0.1022], ["Si", 0.6667, 1.0, 0.1022], ["Si", 0.8333, 0.3333, 0.1022], ["Si", 0.0, 0.6667, 0.1022], ["Si", 0.0, 0.1667, 0.1022], ["C", 0.1667, 0.6667, 0.115], ["C", 0.3333, 0.0, 0.115], ["C", 0.1667, 0.1667, 0.115], ["C", 0.3333, 0.5, 0.115], ["C", 0.5, 0.8333, 0.115], ["C", 0.5, 0.3333, 0.115], ["C", 0.6667, 0.6667, 0.115], ["C", 0.8333, 0.0, 0.115], ["C", 0.6667, 0.1667, 0.115], ["C", 0.8333, 0.5, 0.115], ["C", 0.0, 0.8333, 0.115], ["C", 0.0, 0.3333, 0.115], ["Si", 0.1667, 0.6667, 0.1533], ["Si", 0.3333, 0.0, 0.1533], ["Si", 0.1667, 0.1667, 0.1533], ["Si", 0.3333, 0.5, 0.1533], ["Si", 0.5, 0.8333, 0.1533], ["Si", 0.5, 0.3333, 0.1533], ["Si", 0.6667, 0.6667, 0.1533], ["Si", 0.8333, 0.0, 0.1533], ["Si", 0.6667, 0.1667, 0.1533], ["Si", 0.8333, 0.5, 0.1533], ["Si", 0.0, 0.8333, 0.1533], ["Si", 0.0, 0.3333, 0.1533], ["C", 1.0, 0.5, 0.166], ["C", 0.1667, 0.8333, 0.166], ["C", 0.0, 0.0, 0.166], ["C", 0.1667, 0.3333, 0.166], ["C", 0.3333, 0.6667, 0.166], ["C", 0.3333, 0.1667, 0.166], ["C", 0.5, 0.5, 0.166], ["C", 0.6667, 0.8333, 0.166], ["C", 0.5, 1.0, 0.166], ["C", 0.6667, 0.3333, 0.166], ["C", 0.8333, 0.6667, 0.166], ["C", 0.8333, 0.1667, 0.166], ["Si", 1.0, 0.5, 0.2044], ["Si", 0.1667, 0.8333, 0.2044], ["Si", 0.0, 0.0, 0.2044], ["Si", 0.1667, 0.3333, 0.2044], ["Si", 0.3333, 0.6667, 0.2044], ["Si", 0.3333, 0.1667, 0.2044], ["Si", 0.5, 0.5, 0.2044], ["Si", 0.6667, 0.8333, 0.2044], ["Si", 0.5, 1.0, 0.2044], ["Si", 0.6667, 0.3333, 0.2044], ["Si", 0.8333, 0.6667, 0.2044], ["Si", 0.8333, 0.1667, 0.2044], ["C", 0.1667, 0.6667, 0.2172], ["C", 0.3333, 0.0, 0.2172], ["C", 0.1667, 0.1667, 0.2172], ["C", 0.3333, 0.5, 0.2172], ["C", 0.5, 0.8333, 0.2172], ["C", 0.5, 0.3333, 0.2172], ["C", 0.6667, 0.6667, 0.2172], ["C", 0.8333, 0.0, 0.2172], ["C", 0.6667, 0.1667, 0.2172], ["C", 0.8333, 0.5, 0.2172], ["C", 0.0, 0.8333, 0.2172], ["C", 0.0, 0.3333, 0.2172], ["H", 0.1667, 0.6667, 0.2389], ["H", 0.3333, 0.0, 0.2389], ["H", 0.1667, 0.1667, 0.2389], ["H", 0.3333, 0.5, 0.2389], ["H", 0.5, 0.8333, 0.2389], ["H", 0.5, 0.3333, 0.2389], ["H", 0.6667, 0.6667, 0.2389], ["H", 0.8333, 0.0, 0.2389], ["H", 0.6667, 0.1667, 0.2389], ["H", 0.8333, 0.5, 0.2389], ["H", 0.0, 0.8333, 0.2389], ["H", 0.0, 0.3333, 0.2389], ["O", 0.8275, 0.9706, 0.9293], ["O", 0.992, 0.9746, 0.967], ["O", 0.2287, 0.6248, 0.7655], ["O", 0.5835, 0.9397, 0.6329], ["Nb", 0.1169, 0.3936, 0.8544], ["O", 0.2047, 0.7488, 0.8171], ["Nb", 0.6286, 0.3711, 0.7243], ["B", 0.2708, 0.7798, 0.5995], ["O", 0.3407, 0.8466, 0.6229], ["O", 0.9426, 0.2226, 0.9255], ["O", 0.2521, 0.1521, 0.8175], ["O", 0.0142, 0.6861, 0.6256], ["O", 0.3275, 0.1981, 0.7727], ["O", 0.1106, 0.4225, 0.7265], ["Nb", 0.2547, 0.1375, 0.6472], ["O", 0.6854, 0.6744, 0.9299], ["B", 0.8801, 0.252, 0.6162], ["Nb", 0.7288, 0.6216, 0.6685], ["O", 0.257, 0.1314, 0.6853], ["O", 0.8352, 0.4416, 0.7332], ["O", 0.7137, 0.4719, 0.9303], ["O", 0.9623, 0.6363, 0.7837], ["O", 0.4966, 0.9065, 0.8764], ["B", 0.6529, 0.0957, 0.7167], ["Nb", 0.5326, 0.6995, 0.9454], ["O", 0.0774, 0.6988, 0.7305], ["O", 0.9881, 0.9872, 0.8901], ["Nb", 0.3188, 0.9013, 0.8789], ["B", 0.2994, 0.6579, 0.6667], ["O", 0.6014, 0.6712, 0.6722], ["O", 0.0051, 0.3684, 0.6245], ["O", 0.5857, 0.1729, 0.7234], ["O", 0.7007, 0.8501, 0.5888], ["Nb", 0.8809, 0.6329, 0.7495], ["O", 0.1869, 0.3515, 0.5898], ["O", 0.6768, 0.3313, 0.9692], ["Nb", 0.5276, 0.3506, 0.6142], ["O", 0.5397, 0.8164, 0.9159], ["O", 0.3064, 0.6813, 0.5884], ["B", 0.0696, 0.5856, 0.8845], ["Nb", 0.1927, 0.6268, 0.7221], ["O", 0.8483, 0.1807, 0.9687], ["O", 0.2041, 0.0848, 0.7326], ["O", 0.5901, 0.9804, 0.6994], ["O", 0.4762, 0.0025, 0.9664], ["O", 0.2883, 0.846, 0.9215], ["O", 0.0251, 0.9512, 0.7], ["B", 0.9531, 0.6273, 0.6011], ["O", 0.4447, 0.1802, 0.639], ["O", 0.6455, 0.4343, 0.6901], ["O", 0.6519, 0.8333, 0.9698], ["O", 0.2562, 0.965, 0.7923], ["Nb", 0.9523, 0.2782, 0.7473], ["O", 0.0281, 0.1877, 0.8623], ["B", 0.0673, 0.0931, 0.8719], ["O", 0.7865, 0.1382, 0.7272], ["Nb", 0.1005, 0.5682, 0.7921], ["Nb", 0.3725, 0.0553, 0.9395], ["O", 0.0823, 0.5598, 0.9116], ["O", 0.9263, 0.8297, 0.7431], ["O", 0.5132, 0.4913, 0.5896], ["Nb", 0.1097, 0.6894, 0.9401], ["O", 0.3503, 0.6733, 0.9652], ["O", 0.1571, 0.4717, 0.8195], ["O", 0.2854, 0.9725, 0.8405], ["B", 0.162, 0.0575, 0.7062], ["O", 0.285, 0.5643, 0.6464], ["O", 0.9832, 0.7497, 0.927], ["O", 0.7129, 0.0606, 0.9014], ["O", 0.6591, 0.3346, 0.5889], ["O", 0.1887, 0.8283, 0.5869], ["O", 0.1087, 0.308, 0.9651], ["O", 0.3748, 0.0667, 0.8957], ["O", 0.8251, 0.985, 0.6273], ["O", 0.1828, 0.6195, 0.6838], ["O", 0.4961, 0.5242, 0.9667], ["O", 0.2719, 0.4839, 0.8736], ["B", 0.4832, 0.9334, 0.6157], ["O", 0.5493, 0.2199, 0.9295], ["B", 0.8304, 0.937, 0.6021], ["O", 0.0189, 0.1768, 0.7612], ["O", 0.1826, 0.8435, 0.9684], ["B", 0.2448, 0.0833, 0.8404], ["B", 0.9721, 0.2409, 0.953], ["O", 0.197, 0.1031, 0.8642], ["B", 0.7272, 0.0309, 0.6324], ["O", 0.9915, 0.5361, 0.5883], ["B", 0.9318, 0.8337, 0.7151], ["B", 0.2761, 0.1036, 0.7927], ["B", 0.648, 0.3406, 0.9429], ["B", 0.8271, 0.0859, 0.9184], ["O", 0.8468, 0.6995, 0.7038], ["O", 0.1335, 0.9398, 0.6383], ["O", 0.8583, 0.664, 0.5891], ["Nb", 0.1908, 0.3847, 0.6278], ["O", 0.7791, 0.176, 0.6358], ["O", 0.1118, 0.2068, 0.6462], ["O", 0.8527, 0.1957, 0.59], ["O", 0.1865, 0.0472, 0.9283], ["O", 0.9536, 0.3832, 0.7798], ["O", 0.6787, 0.533, 0.7509], ["O", 0.9997, 0.4719, 0.8674], ["B", 0.32, 0.1974, 0.7448], ["B", 0.5904, 0.9292, 0.8979], ["O", 0.3591, 0.3515, 0.6332], ["O", 0.3463, 0.1616, 0.9681], ["B", 0.7373, 0.5958, 0.943], ["O", 0.3528, 0.1866, 0.5902], ["O", 0.6669, 0.484, 0.6374], ["Nb", 0.9896, 0.9361, 0.928], ["O", 0.9643, 0.9832, 0.59], ["O", 0.1327, 0.7275, 0.8763], ["O", 0.4245, 0.7818, 0.6727], ["O", 0.5168, 0.0006, 0.5904], ["O", 0.4282, 0.3089, 0.7316], ["B", 0.2458, 0.8859, 0.8146], ["O", 0.8897, 0.7802, 0.6499], ["B", 0.4692, 0.8483, 0.6973], ["O", 0.0199, 0.5413, 0.9674], ["O", 0.8053, 0.6433, 0.9678], ["O", 0.3911, 0.778, 0.7204], ["B", 0.0117, 0.8035, 0.6375]]}, "structure_after_r2scan": {"lattice_angstrom": [[9.228, 5.328, 0.0], [-9.228, 5.328, 0.0], [0.0, 0.0, 49.276]], "sites_fractional": [["Si", 0.9973, 0.5051, 0.5552], ["Si", 0.1694, 0.8334, 0.5541], ["Si", 0.9939, 0.997, 0.5565], ["Si", 0.1696, 0.3351, 0.5561], ["Si", 0.3282, 0.6669, 0.5552], ["Si", 0.3348, 0.1679, 0.5568], ["Si", 0.5018, 0.4973, 0.557], ["Si", 0.6704, 0.8346, 0.5556], ["Si", 0.5024, 0.9994, 0.5573], ["Si", 0.6637, 0.3319, 0.5554], ["Si", 0.8351, 0.6641, 0.5557], ["Si", 0.837, 0.1733, 0.5566], ["C", 0.1644, 0.666, 0.5414], ["C", 0.3367, 0.0017, 0.5436], ["C", 0.1642, 0.1644, 0.5445], ["C", 0.3358, 0.5022, 0.5442], ["C", 0.5006, 0.8323, 0.5441], ["C", 0.4989, 0.3327, 0.5425], ["C", 0.6683, 0.6663, 0.5441], ["C", 0.8335, 0.0045, 0.543], ["C", 0.6674, 0.1662, 0.544], ["C", 0.8297, 0.4976, 0.5422], ["C", 0.0009, 0.8341, 0.5436], ["C", 0.0032, 0.3385, 0.5441], ["Si", 0.166, 0.6661, 0.5042], ["Si", 0.3346, 0.0008, 0.5053], ["Si", 0.166, 0.1658, 0.5057], ["Si", 0.3341, 0.5005, 0.5055], ["Si", 0.5002, 0.8333, 0.5054], ["Si", 0.4998, 0.3332, 0.505], ["Si", 0.6668, 0.6659, 0.5054], ["Si", 0.8335, 0.0013, 0.5051], ["Si", 0.6665, 0.1661, 0.5054], ["Si", 0.8323, 0.4994, 0.5047], ["Si", 0.0001, 0.8336, 0.5051], ["Si", 0.0006, 0.3344, 0.5054], ["C", 0.1667, 0.5, 0.4924], ["C", 0.3333, 0.8333, 0.4924], ["C", 0.1667, 1.0, 0.4924], ["C", 0.3333, 0.3333, 0.4924], ["C", 0.5, 0.6667, 0.4924], ["C", 0.5, 0.1667, 0.4924], ["C", 0.6667, 0.5, 0.4924], ["C", 0.8333, 0.8333, 0.4924], ["C", 0.6667, 1.0, 0.4924], ["C", 0.8333, 0.3333, 0.4924], ["C", 0.0, 0.6667, 0.4924], ["C", 0.0, 0.1667, 0.4924], ["Si", 0.1667, 0.5, 0.4539], ["Si", 0.3333, 0.8333, 0.4539], ["Si", 0.1667, 1.0, 0.4539], ["Si", 0.3333, 0.3333, 0.4539], ["Si", 0.5, 0.6667, 0.4539], ["Si", 0.5, 0.1667, 0.4539], ["Si", 0.6667, 0.5, 0.4539], ["Si", 0.8333, 0.8333, 0.4539], ["Si", 0.6667, 1.0, 0.4539], ["Si", 0.8333, 0.3333, 0.4539], ["Si", 0.0, 0.6667, 0.4539], ["Si", 0.0, 0.1667, 0.4539], ["C", 0.1667, 0.6667, 0.4411], ["C", 0.3333, 0.0, 0.4411], ["C", 0.1667, 0.1667, 0.4411], ["C", 0.3333, 0.5, 0.4411], ["C", 0.5, 0.8333, 0.4411], ["C", 0.5, 0.3333, 0.4411], ["C", 0.6667, 0.6667, 0.4411], ["C", 0.8333, 0.0, 0.4411], ["C", 0.6667, 0.1667, 0.4411], ["C", 0.8333, 0.5, 0.4411], ["C", 0.0, 0.8333, 0.4411], ["C", 0.0, 0.3333, 0.4411], ["Si", 0.1667, 0.6667, 0.4028], ["Si", 0.3333, 0.0, 0.4028], ["Si", 0.1667, 0.1667, 0.4028], ["Si", 0.3333, 0.5, 0.4028], ["Si", 0.5, 0.8333, 0.4028], ["Si", 0.5, 0.3333, 0.4028], ["Si", 0.6667, 0.6667, 0.4028], ["Si", 0.8333, 0.0, 0.4028], ["Si", 0.6667, 0.1667, 0.4028], ["Si", 0.8333, 0.5, 0.4028], ["Si", 0.0, 0.8333, 0.4028], ["Si", 0.0, 0.3333, 0.4028], ["C", 1.0, 0.5, 0.3902], ["C", 0.1667, 0.8333, 0.3902], ["C", 0.0, 0.0, 0.3902], ["C", 0.1667, 0.3333, 0.3902], ["C", 0.3333, 0.6667, 0.3902], ["C", 0.3333, 0.1667, 0.3902], ["C", 0.5, 0.5, 0.3902], ["C", 0.6667, 0.8333, 0.3902], ["C", 0.5, 1.0, 0.3902], ["C", 0.6667, 0.3333, 0.3902], ["C", 0.8333, 0.6667, 0.3902], ["C", 0.8333, 0.1667, 0.3902], ["Si", 1.0, 0.5, 0.3517], ["Si", 0.1667, 0.8333, 0.3517], ["Si", 0.0, 0.0, 0.3517], ["Si", 0.1667, 0.3333, 0.3517], ["Si", 0.3333, 0.6667, 0.3517], ["Si", 0.3333, 0.1667, 0.3517], ["Si", 0.5, 0.5, 0.3517], ["Si", 0.6667, 0.8333, 0.3517], ["Si", 0.5, 1.0, 0.3517], ["Si", 0.6667, 0.3333, 0.3517], ["Si", 0.8333, 0.6667, 0.3517], ["Si", 0.8333, 0.1667, 0.3517], ["C", 0.1667, 0.6667, 0.3389], ["C", 0.3333, 0.0, 0.3389], ["C", 0.1667, 0.1667, 0.3389], ["C", 0.3333, 0.5, 0.3389], ["C", 0.5, 0.8333, 0.3389], ["C", 0.5, 0.3333, 0.3389], ["C", 0.6667, 0.6667, 0.3389], ["C", 0.8333, 0.0, 0.3389], ["C", 0.6667, 0.1667, 0.3389], ["C", 0.8333, 0.5, 0.3389], ["C", 0.0, 0.8333, 0.3389], ["C", 0.0, 0.3333, 0.3389], ["H", 0.1667, 0.6667, 0.3172], ["H", 0.3333, 0.0, 0.3172], ["H", 0.1667, 0.1667, 0.3172], ["H", 0.3333, 0.5, 0.3172], ["H", 0.5, 0.8333, 0.3172], ["H", 0.5, 0.3333, 0.3172], ["H", 0.6667, 0.6667, 0.3172], ["H", 0.8333, 0.0, 0.3172], ["H", 0.6667, 0.1667, 0.3172], ["H", 0.8333, 0.5, 0.3172], ["H", 0.0, 0.8333, 0.3172], ["H", 0.0, 0.3333, 0.3172], ["Si", 0.0017, 0.505, 0.0009], ["Si", 0.1689, 0.8351, 0.0011], ["Si", 0.9949, 0.9917, 0.9995], ["Si", 0.1548, 0.3286, 0.9983], ["Si", 0.3359, 0.6681, 0.9991], ["Si", 0.3313, 0.1664, 0.0003], ["Si", 0.4993, 0.5035, 0.9992], ["Si", 0.6667, 0.8379, 0.0032], ["Si", 0.4949, 0.0016, 0.9991], ["Si", 0.6678, 0.3328, 0.001], ["Si", 0.8292, 0.6617, 0.0011], ["Si", 0.8341, 0.1692, 0.0014], ["C", 0.1707, 0.6689, 0.0128], ["C", 0.3323, 0.0022, 0.0136], ["C", 0.1619, 0.165, 0.0112], ["C", 0.3279, 0.4963, 0.0108], ["C", 0.4974, 0.8354, 0.0129], ["C", 0.4998, 0.3362, 0.0119], ["C", 0.6652, 0.668, 0.0132], ["C", 0.8348, 0.0021, 0.0133], ["C", 0.6645, 0.1644, 0.0126], ["C", 0.8331, 0.499, 0.0136], ["C", 0.9981, 0.8287, 0.0129], ["C", 0.9986, 0.3368, 0.0134], ["Si", 0.1679, 0.667, 0.0512], ["Si", 0.3334, 0.0003, 0.0514], ["Si", 0.1654, 0.1663, 0.0505], ["Si", 0.3317, 0.4987, 0.0504], ["Si", 0.4987, 0.8338, 0.0512], ["Si", 0.4999, 0.3341, 0.0508], ["Si", 0.6663, 0.6664, 0.0515], ["Si", 0.834, 0.0005, 0.0515], ["Si", 0.6659, 0.1657, 0.0511], ["Si", 0.8337, 0.4997, 0.0515], ["Si", 0.9998, 0.8324, 0.0512], ["Si", 0.0001, 0.3343, 0.0513], ["C", 0.1667, 0.5, 0.0638], ["C", 0.3333, 0.8333, 0.0638], ["C", 0.1667, 1.0, 0.0638], ["C", 0.3333, 0.3333, 0.0638], ["C", 0.5, 0.6667, 0.0638], ["C", 0.5, 0.1667, 0.0638], ["C", 0.6667, 0.5, 0.0638], ["C", 0.8333, 0.8333, 0.0638], ["C", 0.6667, 1.0, 0.0638], ["C", 0.8333, 0.3333, 0.0638], ["C", 0.0, 0.6667, 0.0638], ["C", 0.0, 0.1667, 0.0638], ["Si", 0.1667, 0.5, 0.1022], ["Si", 0.3333, 0.8333, 0.1022], ["Si", 0.1667, 1.0, 0.1022], ["Si", 0.3333, 0.3333, 0.1022], ["Si", 0.5, 0.6667, 0.1022], ["Si", 0.5, 0.1667, 0.1022], ["Si", 0.6667, 0.5, 0.1022], ["Si", 0.8333, 0.8333, 0.1022], ["Si", 0.6667, 1.0, 0.1022], ["Si", 0.8333, 0.3333, 0.1022], ["Si", 0.0, 0.6667, 0.1022], ["Si", 0.0, 0.1667, 0.1022], ["C", 0.1667, 0.6667, 0.115], ["C", 0.3333, 0.0, 0.115], ["C", 0.1667, 0.1667, 0.115], ["C", 0.3333, 0.5, 0.115], ["C", 0.5, 0.8333, 0.115], ["C", 0.5, 0.3333, 0.115], ["C", 0.6667, 0.6667, 0.115], ["C", 0.8333, 0.0, 0.115], ["C", 0.6667, 0.1667, 0.115], ["C", 0.8333, 0.5, 0.115], ["C", 0.0, 0.8333, 0.115], ["C", 0.0, 0.3333, 0.115], ["Si", 0.1667, 0.6667, 0.1533], ["Si", 0.3333, 0.0, 0.1533], ["Si", 0.1667, 0.1667, 0.1533], ["Si", 0.3333, 0.5, 0.1533], ["Si", 0.5, 0.8333, 0.1533], ["Si", 0.5, 0.3333, 0.1533], ["Si", 0.6667, 0.6667, 0.1533], ["Si", 0.8333, 0.0, 0.1533], ["Si", 0.6667, 0.1667, 0.1533], ["Si", 0.8333, 0.5, 0.1533], ["Si", 0.0, 0.8333, 0.1533], ["Si", 0.0, 0.3333, 0.1533], ["C", 1.0, 0.5, 0.166], ["C", 0.1667, 0.8333, 0.166], ["C", 0.0, 0.0, 0.166], ["C", 0.1667, 0.3333, 0.166], ["C", 0.3333, 0.6667, 0.166], ["C", 0.3333, 0.1667, 0.166], ["C", 0.5, 0.5, 0.166], ["C", 0.6667, 0.8333, 0.166], ["C", 0.5, 1.0, 0.166], ["C", 0.6667, 0.3333, 0.166], ["C", 0.8333, 0.6667, 0.166], ["C", 0.8333, 0.1667, 0.166], ["Si", 1.0, 0.5, 0.2044], ["Si", 0.1667, 0.8333, 0.2044], ["Si", 0.0, 0.0, 0.2044], ["Si", 0.1667, 0.3333, 0.2044], ["Si", 0.3333, 0.6667, 0.2044], ["Si", 0.3333, 0.1667, 0.2044], ["Si", 0.5, 0.5, 0.2044], ["Si", 0.6667, 0.8333, 0.2044], ["Si", 0.5, 1.0, 0.2044], ["Si", 0.6667, 0.3333, 0.2044], ["Si", 0.8333, 0.6667, 0.2044], ["Si", 0.8333, 0.1667, 0.2044], ["C", 0.1667, 0.6667, 0.2172], ["C", 0.3333, 0.0, 0.2172], ["C", 0.1667, 0.1667, 0.2172], ["C", 0.3333, 0.5, 0.2172], ["C", 0.5, 0.8333, 0.2172], ["C", 0.5, 0.3333, 0.2172], ["C", 0.6667, 0.6667, 0.2172], ["C", 0.8333, 0.0, 0.2172], ["C", 0.6667, 0.1667, 0.2172], ["C", 0.8333, 0.5, 0.2172], ["C", 0.0, 0.8333, 0.2172], ["C", 0.0, 0.3333, 0.2172], ["H", 0.1667, 0.6667, 0.2389], ["H", 0.3333, 0.0, 0.2389], ["H", 0.1667, 0.1667, 0.2389], ["H", 0.3333, 0.5, 0.2389], ["H", 0.5, 0.8333, 0.2389], ["H", 0.5, 0.3333, 0.2389], ["H", 0.6667, 0.6667, 0.2389], ["H", 0.8333, 0.0, 0.2389], ["H", 0.6667, 0.1667, 0.2389], ["H", 0.8333, 0.5, 0.2389], ["H", 0.0, 0.8333, 0.2389], ["H", 0.0, 0.3333, 0.2389], ["O", 0.8604, 0.0033, 0.9254], ["O", 0.9726, 0.9542, 0.9673], ["O", 0.2602, 0.5595, 0.7667], ["O", 0.5768, 0.9337, 0.6331], ["Nb", 0.1538, 0.3549, 0.8587], ["O", 0.2427, 0.6993, 0.8152], ["Nb", 0.6622, 0.3112, 0.7237], ["B", 0.2649, 0.773, 0.5996], ["O", 0.3341, 0.8393, 0.623], ["O", 0.9471, 0.2503, 0.9256], ["O", 0.2251, 0.0689, 0.814], ["O", 0.0005, 0.6699, 0.6262], ["O", 0.3447, 0.1431, 0.772], ["O", 0.1407, 0.3559, 0.7266], ["Nb", 0.2425, 0.1178, 0.6474], ["O", 0.7264, 0.7098, 0.9316], ["B", 0.8762, 0.2438, 0.6159], ["Nb", 0.7331, 0.5724, 0.6721], ["O", 0.2508, 0.108, 0.6854], ["O", 0.868, 0.3806, 0.7331], ["O", 0.6907, 0.4735, 0.9308], ["O", 0.9931, 0.5694, 0.7839], ["O", 0.5009, 0.9149, 0.8784], ["B", 0.6861, 0.034, 0.7184], ["Nb", 0.5394, 0.7071, 0.9456], ["O", 0.1119, 0.6363, 0.7311], ["O", 0.9724, 0.9198, 0.889], ["Nb", 0.3178, 0.8983, 0.8809], ["B", 0.3217, 0.6241, 0.6658], ["O", 0.602, 0.6046, 0.6843], ["O", 0.0027, 0.3584, 0.6244], ["O", 0.6195, 0.1136, 0.7232], ["O", 0.6965, 0.8461, 0.5884], ["Nb", 0.9139, 0.5705, 0.7493], ["O", 0.1836, 0.341, 0.5892], ["O", 0.6773, 0.3317, 0.9685], ["Nb", 0.517, 0.3343, 0.6133], ["O", 0.5642, 0.8295, 0.916], ["O", 0.3041, 0.6787, 0.588], ["B", 0.1133, 0.5669, 0.8871], ["Nb", 0.2262, 0.5622, 0.7231], ["O", 0.8533, 0.1809, 0.9685], ["O", 0.2336, 0.0287, 0.7314], ["O", 0.6261, 0.9183, 0.7013], ["O", 0.4758, 0.0041, 0.9659], ["O", 0.2934, 0.8463, 0.9215], ["O", 0.0465, 0.8933, 0.7004], ["B", 0.9464, 0.6182, 0.601], ["O", 0.4282, 0.1555, 0.6371], ["O", 0.6821, 0.3777, 0.6897], ["O", 0.6565, 0.8441, 0.9695], ["O", 0.2795, 0.9092, 0.7897], ["Nb", 0.9883, 0.2147, 0.7487], ["O", 0.0637, 0.1459, 0.8653], ["B", 0.0644, 0.0239, 0.8721], ["O", 0.8169, 0.0756, 0.7303], ["Nb", 0.1333, 0.509, 0.7933], ["Nb", 0.3624, 0.0498, 0.9397], ["O", 0.1357, 0.5588, 0.9145], ["O", 0.962, 0.7691, 0.744], ["O", 0.508, 0.4805, 0.5897], ["Nb", 0.1155, 0.6775, 0.9405], ["O", 0.3608, 0.6779, 0.9648], ["O", 0.1846, 0.4167, 0.823], ["O", 0.3049, 0.9237, 0.8373], ["B", 0.1776, 0.0113, 0.706], ["O", 0.2964, 0.5575, 0.6413], ["O", 0.9832, 0.7164, 0.9258], ["O", 0.7208, 0.0792, 0.9015], ["O", 0.6543, 0.3279, 0.5886], ["O", 0.1817, 0.8207, 0.587], ["O", 0.1141, 0.3133, 0.9649], ["O", 0.3684, 0.0671, 0.8972], ["O", 0.818, 0.9745, 0.6274], ["O", 0.213, 0.5621, 0.685], ["O", 0.511, 0.5348, 0.9658], ["O", 0.3163, 0.4445, 0.8753], ["B", 0.4763, 0.9272, 0.6159], ["O", 0.5365, 0.2212, 0.9299], ["B", 0.8254, 0.93, 0.6019], ["O", 0.0538, 0.1096, 0.7615], ["O", 0.1841, 0.8377, 0.9679], ["B", 0.2315, 0.0038, 0.8364], ["B", 0.9775, 0.2528, 0.9531], ["O", 0.1722, 0.9966, 0.8611], ["B", 0.721, 0.0217, 0.6325], ["O", 0.9868, 0.5289, 0.588], ["B", 0.963, 0.7739, 0.716], ["B", 0.2809, 0.0396, 0.7903], ["B", 0.6348, 0.3414, 0.9432], ["B", 0.8417, 0.1128, 0.9173], ["O", 0.8796, 0.6396, 0.7047], ["O", 0.1123, 0.9211, 0.6393], ["O", 0.8553, 0.6589, 0.5888], ["Nb", 0.1857, 0.3681, 0.6267], ["O", 0.7743, 0.1675, 0.6353], ["O", 0.1017, 0.1869, 0.6448], ["O", 0.8494, 0.19, 0.5897], ["O", 0.1624, 0.0141, 0.9289], ["O", 0.9924, 0.3202, 0.7809], ["O", 0.7121, 0.4724, 0.7505], ["O", 0.0474, 0.4436, 0.8721], ["B", 0.3478, 0.1415, 0.7439], ["B", 0.6021, 0.9442, 0.8986], ["O", 0.3508, 0.3337, 0.6337], ["O", 0.3336, 0.1586, 0.9674], ["B", 0.7453, 0.6028, 0.9438], ["O", 0.3482, 0.1795, 0.5893], ["O", 0.6526, 0.458, 0.639], ["Nb", 0.9651, 0.9038, 0.9287], ["O", 0.9592, 0.9784, 0.5896], ["O", 0.1611, 0.7014, 0.8762], ["O", 0.4486, 0.7439, 0.6725], ["O", 0.5107, 0.9934, 0.5905], ["O", 0.4614, 0.2485, 0.7311], ["B", 0.275, 0.8337, 0.8124], ["O", 0.8734, 0.7484, 0.6538], ["B", 0.5007, 0.7909, 0.698], ["O", 0.0197, 0.53, 0.9676], ["O", 0.8154, 0.6382, 0.9684], ["O", 0.4234, 0.7116, 0.7204], ["B", 0.9946, 0.7819, 0.6396]]}, "definitions": "The barrier for holes is the channel's valence edge less the insulator's, and that for electrons is the insulator's conduction edge less the channel's. By our own rule, the glass's valence edge passes over one filled level for every 20 anions, which in oxides usually puts it 0.2 to 0.7 eV under the highest, and with nitrogen can put it further. Its conduction edge passes over up to as many empty levels that are spread over fewer than ten atoms.", "run_times": ["r²SCAN and HSE06 on the channel's crystal (8 atoms): 8 s on 16 vCPUs (Intel Xeon).", "melt, quench and vibrations of the glass with PET-MAD, 6 runs (116 atoms): 2,376 to 4,167 s each on 4 vCPUs (AMD EPYC).", "r²SCAN relaxation of the glass in the DFT code, 6 runs (116 atoms): 283 to 1,138 s each on 16 vCPUs (AMD EPYC, Intel Xeon).", "levels of the glass in the DFT code, once with HSE06 and twice with dielectric-dependent PBE0, 6 runs (116 atoms): 295 to 1,042 s each on 16 vCPUs (AMD EPYC, Intel Xeon).", "melt and quench of the insulator on the channel with PET-MAD, 10 runs (290 atoms): 1,034 to 2,126 s each on 16 vCPUs (AMD EPYC, Intel Xeon).", "r²SCAN relaxation of the stack in the DFT code, 10 runs (386 atoms): 298 to 836 s each on 16 vCPUs (AMD EPYC, Intel Xeon)."]}